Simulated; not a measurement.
{"formula": "CsHgScCl6", "space_group": "P312", "property": "Bader charges", "method": {"name": "r²SCAN+rVV10, with Bader's analysis of the density", "program": "our DFT code", "known_error": "In our tests on over 100 crystals, our DFT code's and VASP's mean charges of an element differed by 0.01 e in the median, and by about 0.3 e at most, in perchlorates, where our DFT code's match a calculation with all the electrons."}, "notes": ["A Bader charge is not an oxidation state: in a salt it's usually smaller, and in an alloy it also counts how the atoms share the space.", "Our own script averages the atoms' charges, and gives any maximum of the density on a bond between two like atoms of a non-metal or metalloid to those atoms.", "The values leave out spin–orbit coupling.", "The remaining notes are on the crystal's structure and ground state.", "The gap of a halide in r²SCAN+rVV10 is typically 25 to 35% too narrow, by our tests."], "structure": {"cell": {"a": 6.722, "c": 7.629}, "sites": [["Cs", "1a", 0, 0, 0], ["Hg", "1d", "1/3", "2/3", 0.5], ["Sc", "1f", "2/3", "1/3", 0.5], ["Cl", "6l", 0.382, 0.0199, 0.3068]], "relaxed_in": "r²SCAN+rVV10", "starting_structure": "a calculated one from the Alexandria database"}, "values": {"mean_charges_e": {"Cs": 0.9, "Hg": 0.98, "Sc": 2.03, "Cl": -0.65}, "mean_basin_volumes_Å3": {"Cs": 39.1, "Hg": 19.8, "Sc": 9.7, "Cl": 32.8}}, "ground_state": {"method": "r²SCAN+rVV10", "program": "our DFT code", "energy_above_hull_meV_per_atom": 59, "magnetic_order": "none"}, "notes_on_the_results": {"notes": ["The basins leave out 11% of the cell, where the density is under 0.001 electrons per bohr³."]}, "run_times": {"this_property": ["Our DFT code, r²SCAN+rVV10 single point with Bader charges (9 atoms, 150 k-points): 36 s on 4 vCPUs (Intel Xeon)."]}}